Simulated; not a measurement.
{"series": "The ions of NiH₂₋ₙClₙ, in the gas", "what_changes": "the number of H ligands that Cl replaces, n", "about": "These values are gathered from the members' own records, and the series may have further members that aren't given here. A pair of members is compared in the methods that have both. The methods disagree on it if two put it in opposite orders, each by more than any stated margin, and it's otherwise too close to tell if one is within that margin. Signs are counted likewise. A percentage is null where the mean size is within the margin. Agreement between methods doesn't show that they're right.", "quantities": [{"quantity": "the vertical ionisation energy, in eV", "methods_and_checks": ["Single points in PySCF, in a triple-zeta basis with diffuse functions (quadruple zeta for CCSD(T)), on ωB97X-D3(BJ) structures, with a shared spin–orbit shift and, unless the value is vertical, zero-point energy. A member may never have been made. The check that follows covers only the members that are marked as within it. On 24 measured vertical ionisation energies of transition metals' compounds (d⁰ and d¹⁰ halides and oxides, metallocenes and two carbonyls), ωB97M-V is off by a mean of 0.22 eV (2.3%), which passes the limit of 5% that was set beforehand, as do its trends."], "members": [{"member": "NiH2", "note": "The methods disagree on the spin of NiH2: the singlet is lower in B2GP-PLYP-D3(BJ), by up to 0.54 eV. The relaxed NiH2 is taken as the triplet in every method. In ωB97M-V, NiH2⁺ at the neutral's structure is a mixture of spins (⟨S²⟩ is 1.18, against 0.75 for a pure doublet), and no energy is corrected for that.", "ωB97M-V": 9.94, "PBE0-D3(BJ)": 9.8, "r²SCAN-D4": 9.8, "B2GP-PLYP-D3(BJ)": 9.84, "CCSD(T)": 9.74}, {"member": "NiHCl", "ωB97M-V": 11.07, "PBE0-D3(BJ)": 10.94, "r²SCAN-D4": 10.73, "B2GP-PLYP-D3(BJ)": 11.19, "CCSD(T)": 11.12}, {"member": "NiCl2", "ωB97M-V": 11.49, "PBE0-D3(BJ)": 11.06, "r²SCAN-D4": 10.76, "B2GP-PLYP-D3(BJ)": 11.4, "CCSD(T)": 11.46}], "agreement": {"margin": 0.05, "all methods": {"on_each_member's_sign": {"agree": 3, "disagree": 0}, "on_each_pair's_order": {"agree": 2, "disagree": 0, "too_close_to_tell": 1}}, "PBE0-D3(BJ) against ωB97M-V": {"on_each_member's_sign": {"agree": 3, "disagree": 0}, "on_each_pair's_order": {"agree": 3, "disagree": 0}, "mean_difference": -0.233, "mean_absolute_difference_as_percent_of_the_mean_size": 2.2, "mean_absolute_difference_in_changes_between_members_as_percent_of_their_mean_size": 19.4}, "r²SCAN-D4 against ωB97M-V": {"on_each_member's_sign": {"agree": 3, "disagree": 0}, "on_each_pair's_order": {"agree": 2, "disagree": 0, "too_close_to_tell": 1}, "mean_difference": -0.403, "mean_absolute_difference_as_percent_of_the_mean_size": 3.7, "mean_absolute_difference_in_changes_between_members_as_percent_of_their_mean_size": 38.1}, "B2GP-PLYP-D3(BJ) against ωB97M-V": {"on_each_member's_sign": {"agree": 3, "disagree": 0}, "on_each_pair's_order": {"agree": 3, "disagree": 0}, "mean_difference": -0.0233, "mean_absolute_difference_as_percent_of_the_mean_size": 1.0, "mean_absolute_difference_in_changes_between_members_as_percent_of_their_mean_size": 14.2}, "CCSD(T) against ωB97M-V": {"on_each_member's_sign": {"agree": 3, "disagree": 0}, "on_each_pair's_order": {"agree": 3, "disagree": 0}, "mean_difference": -0.06, "mean_absolute_difference_as_percent_of_the_mean_size": 0.9, "mean_absolute_difference_in_changes_between_members_as_percent_of_their_mean_size": 16.1}}}, {"quantity": "the adiabatic ionisation energy, in eV", "methods_and_checks": ["Single points in PySCF, in a triple-zeta basis with diffuse functions (quadruple zeta for CCSD(T)), on ωB97X-D3(BJ) structures, with a shared spin–orbit shift and, unless the value is vertical, zero-point energy. A member may never have been made. Each ion has the lowest form that any start reached. Other isomers weren't searched for, and may lie lower. The check that follows covers only the members that are marked as within it. On 23 measured adiabatic ionisation energies of transition metals' compounds (small oxides, carbonyls, Cp compounds and three monofluorides), ωB97M-V is off by a mean of 0.22 eV (2.9%), which passes the limit of 5% that was set beforehand, as do its trends."], "members": [{"member": "NiH2", "note": "NiH2⁺ has 1 new H–H contact at a bonding distance (0.78 Å). So this value isn't comparable with an intact ion's. The methods disagree on the spin of NiH2: the singlet is lower in B2GP-PLYP-D3(BJ), by up to 0.54 eV. The relaxed NiH2 is taken as the triplet in every method.", "ωB97M-V": 7.26, "PBE0-D3(BJ)": 7.37, "r²SCAN-D4": 7.93, "B2GP-PLYP-D3(BJ)": 6.69, "CCSD(T)": 7.19}, {"member": "NiHCl", "note": "NiHCl⁺ has 1 stretched or broken Ni–H bond (2.87 Å) and 1 new Cl–H contact at a bonding distance (1.29 Å). So this value isn't comparable with an intact ion's.", "ωB97M-V": 8.14, "PBE0-D3(BJ)": 8.27, "r²SCAN-D4": 8.84, "B2GP-PLYP-D3(BJ)": 7.77, "CCSD(T)": 8.18}, {"member": "NiCl2", "note": "The methods disagree on the spin of NiCl2⁺: in CCSD(T) the quartet, at the neutral's structure, is 0.12 eV below the relaxed doublet that is given, in electronic energy. The methods disagree on the spin of NiCl2⁺: the quartet is lower in PBE0-D3(BJ) and r²SCAN-D4, by up to 0.57 eV. The relaxed NiCl2⁺ is taken as the doublet in every method. In PBE0-D3(BJ), r²SCAN-D4 and CCSD(T) the adiabatic ionisation energy is above the vertical one, by up to 0.59 eV in electronic energy, which a method's own lowest structures and states couldn't give. These are single points on ωB97X-D3(BJ)'s, so at least one of the two values is poor there. Its own record has more doubts.", "ωB97M-V": 11.39, "PBE0-D3(BJ)": 11.26, "r²SCAN-D4": 11.34, "B2GP-PLYP-D3(BJ)": 11.43, "CCSD(T)": 11.57}], "agreement": {"margin": 0.05, "all methods": {"on_each_member's_sign": {"agree": 3, "disagree": 0}, "on_each_pair's_order": {"agree": 3, "disagree": 0}}, "PBE0-D3(BJ) against ωB97M-V": {"on_each_member's_sign": {"agree": 3, "disagree": 0}, "on_each_pair's_order": {"agree": 3, "disagree": 0}, "mean_difference": 0.0367, "mean_absolute_difference_as_percent_of_the_mean_size": 1.4, "mean_absolute_difference_in_changes_between_members_as_percent_of_their_mean_size": 6.3}, "r²SCAN-D4 against ωB97M-V": {"on_each_member's_sign": {"agree": 3, "disagree": 0}, "on_each_pair's_order": {"agree": 3, "disagree": 0}, "mean_difference": 0.44, "mean_absolute_difference_as_percent_of_the_mean_size": 5.3, "mean_absolute_difference_in_changes_between_members_as_percent_of_their_mean_size": 18.2}, "B2GP-PLYP-D3(BJ) against ωB97M-V": {"on_each_member's_sign": {"agree": 3, "disagree": 0}, "on_each_pair's_order": {"agree": 3, "disagree": 0}, "mean_difference": -0.3, "mean_absolute_difference_as_percent_of_the_mean_size": 3.7, "mean_absolute_difference_in_changes_between_members_as_percent_of_their_mean_size": 14.8}, "CCSD(T) against ωB97M-V": {"on_each_member's_sign": {"agree": 3, "disagree": 0}, "on_each_pair's_order": {"agree": 3, "disagree": 0}, "mean_difference": 0.05, "mean_absolute_difference_as_percent_of_the_mean_size": 1.1, "mean_absolute_difference_in_changes_between_members_as_percent_of_their_mean_size": 6.1}}}, {"quantity": "the adiabatic electron affinity, in eV", "methods_and_checks": ["Single points in PySCF, in a triple-zeta basis with diffuse functions (quadruple zeta for CCSD(T)), on ωB97X-D3(BJ) structures, with a shared spin–orbit shift and, unless the value is vertical, zero-point energy. A member may never have been made. Each ion has the lowest form that any start reached. Other isomers weren't searched for, and may lie lower. The check that follows covers only the members that are marked as within it. On 36 measured adiabatic electron affinities of transition metals' compounds (mostly oxides and carbonyls, with only two halides), ωB97M-V is off by a mean of 0.20 eV (9.8%), which passes the limit of 12% that was set beforehand, as do its trends."], "members": [{"member": "NiH2", "note": "The methods disagree on the spin of NiH2: the singlet is lower in B2GP-PLYP-D3(BJ), by up to 0.54 eV. The relaxed NiH2 is taken as the triplet in every method. In B2GP-PLYP-D3(BJ) the adiabatic affinity is above the vertical detachment energy, by up to 0.15 eV in electronic energy, which a method's own lowest structures and states couldn't give. These are single points on ωB97X-D3(BJ)'s, so at least one of the two values is poor there.", "ωB97M-V": 1.81, "PBE0-D3(BJ)": 1.7, "r²SCAN-D4": 1.66, "B2GP-PLYP-D3(BJ)": 2.33, "CCSD(T)": 1.87}, {"member": "NiHCl", "ωB97M-V": 2.52, "PBE0-D3(BJ)": 2.38, "r²SCAN-D4": 2.34, "B2GP-PLYP-D3(BJ)": 2.95, "CCSD(T)": 2.57}, {"member": "NiCl2", "ωB97M-V": 2.96, "PBE0-D3(BJ)": 2.83, "r²SCAN-D4": 2.64, "B2GP-PLYP-D3(BJ)": 3.43, "CCSD(T)": 3.05}], "agreement": {"margin": 0.05, "all methods": {"on_each_member's_sign": {"agree": 3, "disagree": 0}, "on_each_pair's_order": {"agree": 3, "disagree": 0}}, "PBE0-D3(BJ) against ωB97M-V": {"on_each_member's_sign": {"agree": 3, "disagree": 0}, "on_each_pair's_order": {"agree": 3, "disagree": 0}, "mean_difference": -0.127, "mean_absolute_difference_as_percent_of_the_mean_size": 5.2, "mean_absolute_difference_in_changes_between_members_as_percent_of_their_mean_size": 2.6}, "r²SCAN-D4 against ωB97M-V": {"on_each_member's_sign": {"agree": 3, "disagree": 0}, "on_each_pair's_order": {"agree": 3, "disagree": 0}, "mean_difference": -0.217, "mean_absolute_difference_as_percent_of_the_mean_size": 8.9, "mean_absolute_difference_in_changes_between_members_as_percent_of_their_mean_size": 14.8}, "B2GP-PLYP-D3(BJ) against ωB97M-V": {"on_each_member's_sign": {"agree": 3, "disagree": 0}, "on_each_pair's_order": {"agree": 3, "disagree": 0}, "mean_difference": 0.473, "mean_absolute_difference_as_percent_of_the_mean_size": 19.5, "mean_absolute_difference_in_changes_between_members_as_percent_of_their_mean_size": 7.8}, "CCSD(T) against ωB97M-V": {"on_each_member's_sign": {"agree": 3, "disagree": 0}, "on_each_pair's_order": {"agree": 3, "disagree": 0}, "mean_difference": 0.0667, "mean_absolute_difference_as_percent_of_the_mean_size": 2.7, "mean_absolute_difference_in_changes_between_members_as_percent_of_their_mean_size": 3.5}}}, {"quantity": "the peak of the total cross section for ionisation by electrons, in Å²", "methods_and_checks": ["The binary-encounter-Bethe (BEB) model, on PySCF's Hartree–Fock orbitals with its threshold moved to DFT's ionisation energy, or on G₀W₀'s levels from ωB97X-D3(BJ). Both have core potentials beyond Ne. On 1 measured peak cross section of a transition metal's compound, BEB on Hartree–Fock's levels is off by 0.30 Å² (2.0%), but that is too few to judge."], "members": [{"member": "NiH2", "note": "The methods disagree on the spin of NiH2: the singlet is lower in B2GP-PLYP-D3(BJ), by up to 0.54 eV. The relaxed NiH2 is taken as the triplet in every method.", "BEB on Hartree–Fock's levels": 4.13, "BEB on G₀W₀'s levels": 4.45}, {"member": "NiHCl", "BEB on Hartree–Fock's levels": 6.74, "BEB on G₀W₀'s levels": 7.1}, {"member": "NiCl2", "BEB on Hartree–Fock's levels": 8.8, "BEB on G₀W₀'s levels": 9.49}], "agreement": {"BEB on G₀W₀'s levels against BEB on Hartree–Fock's levels": {"on_each_member's_sign": {"agree": 3, "disagree": 0}, "on_each_pair's_order": {"agree": 3, "disagree": 0}, "mean_difference": 0.457, "mean_absolute_difference_as_percent_of_the_mean_size": 7.0, "mean_absolute_difference_in_changes_between_members_as_percent_of_their_mean_size": 7.9}}}, {"quantity": "the mean static electronic polarisability, in Å³", "methods_and_checks": ["ωB97M-V without its VV10 term, in PySCF, with all electrons in x2c-TZVPPall and diffuse functions. The polarisability is the electronic part alone, from the dipole in small static fields. The check that follows covers only the members that are marked as within it. On 16 measured polarisabilities (of hydrides, halides, three metallocenes and OsO4), ωB97M-V is off by a mean of 0.31 Å³ (3.6%), which passes the limit of 6% that was set beforehand, as do its trends."], "members": [{"member": "NiH2", "note": "The methods disagree on the spin of NiH2: the singlet is lower in B2GP-PLYP-D3(BJ), by up to 0.54 eV. The relaxed NiH2 is taken as the triplet in every method.", "ωB97M-V": 4.92}, {"member": "NiHCl", "ωB97M-V": 6.72}, {"member": "NiCl2", "ωB97M-V": 8.27}]}]}